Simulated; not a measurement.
{"formula": "NaLi2NpS4", "space_group": "I-4m2", "property": "relaxed structure and formation energy", "method": {"name": "r²SCAN", "program": "dft", "known_error": "On compounds of Pa to Cm in our tests, with or without rVV10, it missed over 50 measured formation enthalpies by 0.07 to 0.08 eV per atom and 147 volumes by 2.2% on average."}, "notes": ["A learned potential took the relaxation's first steps, and DFT finished it. No distortion of lower symmetry was looked for, except any that an order of spins or orbitals brings, so the crystal may be unstable against one.", "The values with spin–orbit coupling rest on a further run, with no atom moved and the spins started along c. All the others leave it out. With Pa to Cm we haven't tested the coupling's effect on the formation energy against measurement, and it can differ much between functionals and between programs.", "The hull is built from a list of measured and predicted phases of these elements, in the same method. Most of those were relaxed by a learned potential and then loosely by DFT, which in a few left the potential's cell as it was.", "In our tests the cohesive energies of Th to Cm missed by up to 1 eV per atom.", "A label such as Li1 counts that element's sites, in the structure's order.", "The formation energy is relative to bcc Na, bcc Li, α-Np and orthorhombic S₈.", "Our list of phases has no other structure of this formula, so none was compared.", "A partly filled 5f shell has several states in r²SCAN, and a calculation can end in one that is up to 0.1 eV per atom above the lowest, with another gap and another ranking of the magnetic orders.", "The moments on neptunium are the spins alone, without the orbital moment, which opposes the spin and is usually as large or larger. The real moments on neptunium, and their order, may be quite different, or they may vanish.", "Neptunium has no stable isotope, so this crystal is radioactive.", "With spin–orbit coupling a gap in r²SCAN is usually too narrow, so it needn't be nearer the real one than the gap without.", "r²SCAN can choose the wrong magnetic order, or give one to a crystal that really has none."], "caution": "Some of these results are doubtful; see the notes after them.", "values": {"formation_energy_eV_per_atom": -1.493, "energy_above_hull_meV_per_atom": 91, "cohesive_energy_eV_per_atom": 4.04, "band_gap_eV": 0.84, "gap_is_direct": false, "least_direct_gap_eV": 1.08, "density_g_per_cm3": 4.19, "volume_Å3_per_atom": 19.91, "magnetic_order": "antiferromagnetic", "kind_of_order_is_decided_in_this_method": false, "net_moment_μB_per_formula_unit": 0.0, "formation_energy_with_spin_orbit_eV_per_atom": -1.501, "band_gap_with_spin_orbit_eV": 0.72, "dimensions_of_bonding": 3, "is_polar": false, "nearest_neighbours_Å": {"Np–S": 2.48, "Li–S": 2.61, "Na–S": 2.72}, "neighbours": {"Na": "6 S (4 at 2.72 and 2 at 2.80 Å) [NaS₆ octahedron, angles 85 to 95°]", "Li1": "6 S (2 at 2.61 and 4 at 2.72 Å) [LiS₆ octahedron, angles 85 to 95°]", "Li2": "6 S (4 at 2.72 and 2 at 2.93 Å) [LiS₆ octahedron]", "Np": "6 S (2 at 2.48 and 4 at 2.72 Å) [NpS₆ octahedron]", "S1": "3 Li (1 at 2.61 and 2 at 2.72 Å), 2 Np at 2.72 Å and 1 Na at 2.80 Å", "S2": "1 Np at 2.48 Å, 2 Na at 2.72 Å and 3 Li (2 at 2.72 and 1 at 2.93 Å)"}, "shortest_distances_of_other_pairs_Å": {"Na–Li": 3.83, "Na–Np": 3.83, "Li–Li": 3.83, "Li–Np": 3.83}, "lowest_mixture_of_other_formulas": [{"formula": "Li2S", "space_group": "Fm-3m", "share_of_atoms": 0.375, "formation_energy_eV_per_atom": -1.511, "structure_is_from": "the Materials Project"}, {"formula": "Na2NpS3", "space_group": "C2/m", "share_of_atoms": 0.375, "formation_energy_eV_per_atom": -1.746, "structure_is_by_analogy": true}, {"formula": "NpS3", "space_group": "P2_1/m", "share_of_atoms": 0.25, "formation_energy_eV_per_atom": -1.451, "structure_is_by_analogy": true}], "energy_above_that_mixture_meV_per_atom": 91}, "structure": {"cell": {"a": 5.427, "c": 10.816}, "sites": [["Na", "2a", 0, 0, 0], ["Li", "2b", 0, 0, 0.5], ["Li", "2c", 0, 0.5, 0.25], ["Np", "2d", 0, 0.5, 0.75], ["S", "4e", 0, 0, 0.2591], ["S", "4f", 0, 0.5, 0.5207]], "relaxed_in": "r²SCAN", "before_relaxation": {"source": "a calculated one from the Alexandria database", "space_group": "I-4m2", "cell": {"a": 5.392, "c": 10.964}, "sites": [["Na", "2a", 0, 0, 0], ["Li", "2b", 0, 0, 0.5], ["Li", "2c", 0, 0.5, 0.25], ["Np", "2d", 0, 0.5, 0.75], ["S", "4e", 0, 0, 0.2591], ["S", "4f", 0, 0.5, 0.5222]]}}, "notes_on_the_results": {"notes": ["Through its 6 S, Na shares edges with 8 Li and 4 Np, and corners with 4 Na (Na–S–Na 171°) and 2 Li. Through its 6 S, Li1 shares edges with 4 Na, 4 Li and 4 Np, and corners with 2 Na and 4 Li (Li–S–Li 171°). Through its 6 S, Li2 shares edges with 4 Na, 4 Li and 4 Np, and corners with 4 Li (Li–S–Li 176°) and 2 Np. Through its 6 S, Np shares edges with 4 Na and 8 Li, and corners with 2 Li and 4 Np (Np–S–Np 176°).", "The magnetic order is undecided, since the states that were compared may fill their orbitals differently.", "In its magnetic order, a distortion strains the crystal by up to 0.4%, which is averaged out in the structure that is given.", "Its gap is called direct or indirect in the zone of the magnetic cell, which is twice as large as the crystal's primitive cell and folds its bands. r²SCAN puts the filled 5f levels of neptunium too high and the empty ones too low, so the real gap may be much wider than r²SCAN's.", "A run with spin–orbit coupling can settle in several states, so it was started both afresh and from the saved density of a run without the coupling. The start from the density gives the values with the coupling, since it ended 80 meV per Np atom below the fresh start, which had a gap of 0.31 eV. These starts can't rule out a still lower state. Each run that read the density was on the DFT code, and its time includes a repeat of the run that saved it."]}, "run_times": {"relaxation_and_ground_state": ["The learned potential PET-OMat, first guess at the structure, which DFT may not use (8 atoms): 11 s on 4 vCPUs (Intel Xeon).", "r²SCAN single point, 8 runs: from 15 s (8 atoms, 288 k-points, light settings) to 61 s (16 atoms, 144 k-points, spin-polarised, light settings) on 4 vCPUs (Intel Xeon), summing to 4.3 min.", "r²SCAN single point, 5 runs (16 atoms, spin-polarised): from 28 s to 70 s (both of those: 144 k-points, light settings) on 16 vCPUs, summing to 4.1 min.", "r²SCAN relaxation, 5 runs (spin-polarised): from 36 s (8 atoms, 245 k-points, 6 steps) to 3.0 min (16 atoms, 120 k-points, 5 steps) on 16 vCPUs (Intel Xeon), summing to 9.4 min.", "r²SCAN single point with band energies, 4 runs (16 atoms, spin-polarised): from 44 s (50 k-points, bands at 12 k-points) to 2.3 min (120 k-points, bands at 143 k-points) on 16 vCPUs (Intel Xeon), summing to 6.0 min.", "r²SCAN+SOC single point with band energies, 4 runs (16 atoms, 50 k-points): from 2.3 min (bands at 12 k-points) to 8.7 min (with a search for the band edges over many further k-points) on 16 vCPUs (Intel Xeon), summing to 24 min.", "Together these used 12 vCPU-hours."]}}